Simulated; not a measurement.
{"material": "amorphous As₈Se₈₆S₆", "family": "infrared chalcogenide glasses", "design": {"base": "Se", "second": "S", "second_percent": 6, "third": "As", "third_percent": 8, "fourth": null, "fourth_percent": 0}, "nominal_atomic_percent": {"As": 8.0, "S": 6.0, "Se": 86.0}, "method": "One cell of this glass, which learned potentials quenched from the melt and DFT then relaxed. One cell's values scatter about the glass's. The melts were cooled under a load, which was chosen to bring six trial glasses near their measured densities. So fast a quench leaves more disorder than a real glass has, and the composition may really crystallise or unmix. VASP then calculated the cells in r²SCAN+rVV10 at one k-point, without spin. A cell counts as relaxed if no force is over 0.15 eV/Å. A learned potential proposes how the ions follow a strain or a field, and directions in which it slides are pinned. That can leave one cell's modulus a fifth too high. The moduli are Voigt's averages, an upper bound. Neighbours are counted within 0.4 Å of the sum of their covalent radii but not across four-membered rings, and their means are over the atoms. The mean bond length averages each kind of bond's median. The formation energy is from the elements' crystals and molecules, whose runs had their own cutoff and k-meshes, with no correction. The electrons' responses are plain r²SCAN's. The spectrum is of independent electrons on a finer mesh, with the empty bands raised by HSE06's shift. Tauc's line is fitted where α is 100,000 to 400,000 per cm. The index is at 1550 nm, from that spectrum alone. The index leaves out the defects' absorption, below the Tauc gap or under 0.25 eV in r²SCAN. A nearly gapless cell's index can be a fifth from the others'.", "check_against_measurements": {"summary": "Against measurements on chalcogenide films and glasses, this method's mean error, and its root-mean-square error in a change, were: density 3% low and 4% (32 cases, and 1 with no value); Young's modulus 14% low and 20% (32 cases); index 7% high and 11% (18 cases); dielectric constant κ 4% high and 24% (8 cases, and 2 with no value); Tauc gap 22% low and 29% (27 cases). Over amorphous materials of all sorts, they were 1% high and 2% for 50 bond lengths, and 1% high and 13% for 53 coordination numbers. Between like materials the Tauc gap did no better than predicting no change. There were too few cases to judge dielectric constant κ. No formation energy or thermal conductivity was compared.", "properties": {"density": {"bar": "met", "least_change_taken_as_resolved": "10%"}, "Young's modulus": {"bar": "missed, with an error in a change of 20%, against a bar of 13% and 44% for predicting no change", "least_change_taken_as_resolved": "22%"}, "refractive index": {"bar": "missed, with an error in a change of 11%, against a bar of 3.5% and 22% for predicting no change", "least_change_taken_as_resolved": "13%"}, "mean bond length": {"bar": "missed, with an error in a change of 2.7% among films, against a bar of 2% and 22% for predicting no change", "least_change_taken_as_resolved": "4%"}, "mean coordination number": {"bar": "missed, with an error in a change of 13% (15% among films), against a bar of 10% and 69% for predicting no change", "least_change_taken_as_resolved": "17%"}}, "failed": {"Tauc gap, between like materials": "an error in a change of 29%, against a bar of 9% and 24% for predicting no change"}}, "atoms_in_the_cell": {"As": 8, "S": 6, "Se": 86}, "density_g_per_cm3": 4.106, "mean_coordination": 2.1, "mean_bond_length_angstrom": 2.358, "formation_energy_ev_per_atom": 0.071, "refractive_index": 2.673, "tauc_gap_ev": 1.48, "electronic_dielectric_constant": 7.054, "hse06_gap_between_levels_at_gamma_ev": 1.3, "failures": ["It gave no ions' response. The learned potential, which proposes the ions' moves, kept sliding into other minima.", "It gave no elastic constants. The learned potential, which proposes the ions' moves, kept sliding into other minima."], "structure_from_the_learned_potential": {"cubic_cell_side_angstrom": 14.481, "positions_angstrom": {"As": [[12.032, 11.868, 7.622], [14.082, 4.743, 1.931], [8.065, 11.729, 3.173], [10.746, 4.464, 9.331], [13.772, 11.558, 14.098], [1.964, 12.042, 11.331], [1.347, 9.496, 6.078], [7.292, 0.59, 12.637]], "S": [[12.556, 5.472, 8.346], [11.589, 2.399, 9.707], [7.91, 4.025, 12.172], [9.638, 3.847, 7.431], [14.149, 9.195, 11.487], [7.165, 12.827, 12.895]], "Se": [[10.851, 7.664, 11.126], [7.87, 9.801, 10.915], [7.219, 2.607, 4.981], [11.831, 7.125, 2.974], [3.61, 0.567, 13.722], [4.668, 4.638, 3.239], [5.597, 3.558, 1.374], [13.652, 2.381, 8.81], [8.681, 11.379, 5.491], [10.805, 8.377, 8.954], [0.538, 7.289, 5.678], [13.061, 13.329, 11.291], [1.86, 4.048, 1.48], [2.202, 1.904, 2.359], [7.34, 3.965, 10.082], [7.96, 0.991, 0.454], [9.65, 6.3, 3.057], [5.018, 3.477, 10.062], [1.24, 2.842, 11.955], [9.316, 12.182, 12.869], [13.971, 14.124, 2.338], [3.954, 5.53, 9.761], [3.262, 2.818, 13.157], [4.04, 13.35, 11.32], [1.264, 13.795, 6.17], [1.247, 6.118, 12.579], [6.518, 8.02, 4.386], [4.611, 9.402, 11.989], [4.724, 8.289, 14.08], [12.317, 11.161, 5.352], [1.99, 6.812, 3.904], [1.989, 4.526, 6.83], [0.753, 14.06, 10.844], [0.532, 7.019, 2.103], [14.138, 4.574, 9.569], [14.011, 3.916, 4.187], [0.204, 9.341, 8.18], [13.594, 14.336, 5.358], [9.544, 2.722, 0.599], [10.052, 12.605, 2.162], [5.67, 14.432, 2.46], [1.69, 11.848, 13.716], [12.566, 4.749, 12.527], [13.953, 11.82, 2.008], [9.144, 5.759, 6.559], [13.757, 2.77, 13.276], [12.004, 7.582, 0.641], [3.619, 12.432, 8.025], [2.25, 2.432, 7.852], [1.005, 8.454, 13.052], [12.063, 9.358, 12.266], [11.439, 1.581, 1.404], [8.987, 10.069, 8.961], [6.693, 4.798, 4.506], [11.104, 1.575, 3.731], [4.036, 5.531, 7.163], [3.54, 5.871, 12.442], [4.396, 11.145, 6.273], [14.297, 11.627, 8.412], [7.195, 5.179, 0.742], [6.879, 5.881, 13.046], [2.938, 11.908, 2.495], [7.399, 8.637, 6.548], [11.126, 5.602, 14.148], [10.414, 9.798, 5.444], [10.823, 10.623, 1.231], [5.178, 11.938, 9.762], [5.774, 9.965, 1.002], [7.461, 13.941, 3.889], [12.288, 14.264, 7.379], [4.334, 10.055, 2.832], [9.228, 13.692, 9.853], [9.491, 0.767, 11.611], [9.177, 10.168, 14.059], [6.044, 2.554, 7.104], [8.225, 8.195, 2.807], [6.065, 8.233, 10.584], [12.857, 13.711, 13.602], [2.639, 1.165, 5.886], [8.778, 0.256, 7.84], [6.395, 0.344, 7.652], [1.565, 0.301, 0.775], [3.63, 8.956, 6.716], [11.685, 3.736, 4.399], [7.249, 6.661, 7.785], [3.907, 13.607, 3.776]]}}, "structure_relaxed_by_dft": {"cubic_cell_side_angstrom": 14.529, "positions_angstrom": {"As": [[12.067, 12.096, 7.66], [14.23, 4.725, 1.939], [7.891, 11.82, 3.351], [10.811, 4.476, 9.17], [13.776, 11.536, 14.076], [2.031, 12.03, 11.342], [1.139, 9.553, 6.012], [7.321, 0.575, 12.61]], "S": [[12.506, 5.534, 8.011], [11.869, 2.577, 9.807], [8.232, 4.355, 12.282], [9.646, 3.784, 7.331], [14.364, 9.125, 11.471], [7.288, 12.893, 13.019]], "Se": [[11.003, 7.734, 10.962], [7.992, 9.796, 11.019], [6.315, 2.412, 5.068], [11.84, 7.22, 2.991], [3.683, 0.423, 13.689], [4.127, 4.671, 3.079], [5.599, 3.598, 1.556], [13.853, 2.592, 8.757], [8.561, 11.575, 5.682], [10.827, 8.607, 8.853], [0.401, 7.292, 5.672], [13.225, 13.212, 11.183], [1.959, 3.992, 1.368], [2.302, 1.833, 2.323], [7.471, 4.092, 10.245], [7.712, 1.402, 0.359], [9.653, 6.434, 3.119], [5.266, 3.28, 10.512], [1.186, 2.778, 12.021], [9.509, 12.435, 13.153], [13.952, 14.196, 2.212], [3.945, 5.208, 10.261], [3.252, 2.65, 13.137], [4.167, 13.212, 11.397], [1.363, 13.889, 6.158], [1.222, 6.003, 12.741], [6.438, 7.984, 4.602], [4.635, 9.434, 11.951], [4.804, 8.39, 14.101], [12.191, 11.448, 5.355], [1.943, 6.867, 3.947], [2.423, 4.534, 6.66], [0.867, 14.075, 10.913], [0.56, 7.025, 2.078], [14.205, 4.886, 9.216], [14.079, 3.898, 4.18], [0.038, 9.418, 8.132], [13.721, 14.452, 5.409], [9.661, 2.698, 0.426], [9.966, 12.362, 2.285], [5.722, 14.487, 2.327], [1.659, 11.88, 13.753], [12.568, 4.626, 12.609], [13.916, 11.887, 1.938], [9.201, 5.752, 6.519], [13.747, 2.689, 13.38], [12.056, 7.643, 0.63], [3.666, 12.448, 8.026], [2.426, 2.511, 7.811], [1.024, 8.349, 13.141], [12.263, 9.354, 12.181], [11.355, 1.307, 1.303], [9.021, 10.294, 9.069], [6.031, 4.745, 4.875], [11.104, 1.514, 3.652], [4.613, 5.332, 6.837], [3.554, 5.815, 12.552], [4.281, 11.151, 6.198], [14.357, 11.73, 8.368], [7.122, 5.309, 0.916], [6.97, 6.014, 13.225], [2.955, 12.047, 2.36], [7.313, 8.632, 6.743], [11.187, 5.664, 14.184], [10.321, 10.034, 5.557], [10.531, 10.28, 1.46], [5.196, 11.77, 9.716], [5.808, 10.055, 0.943], [7.481, 14.131, 3.834], [12.477, 14.486, 7.428], [4.263, 10.123, 2.706], [9.494, 13.792, 10.1], [9.606, 0.904, 11.813], [9.394, 10.21, 13.825], [6.066, 2.412, 7.501], [8.17, 8.341, 3.082], [6.155, 8.246, 10.66], [12.794, 13.635, 13.466], [2.756, 1.192, 5.854], [9.027, 0.282, 8.074], [6.628, 0.224, 7.95], [1.535, 0.228, 0.814], [3.417, 9.005, 6.629], [11.728, 3.691, 4.179], [7.417, 6.633, 7.933], [3.965, 13.679, 3.695]]}}, "run_times": ["melt and quench on a learned NEP in LAMMPS, and an anneal on PET-MAD-S 1.6, 6 runs (100 atoms): 894 to 1,163 s each on 4 vCPUs (AMD EPYC).", "r²SCAN+rVV10 relaxation in VASP, 6 runs (100 atoms): 941 to 3,043 s each on 16 vCPUs (AMD EPYC, Intel Xeon).", "r²SCAN response to a field in VASP, 3 runs (100 atoms): 1,777 to 6,928 s each on 16 vCPUs (AMD EPYC, Intel Xeon).", "r²SCAN+rVV10 force constants in VASP, 2 runs (100 atoms): 632 to 908 s each on 16 vCPUs (AMD EPYC).", "r²SCAN+rVV10 elastic constants in VASP, 5 runs (100 atoms): 1,311 to 2,157 s each on 16 vCPUs (AMD EPYC).", "HSE06 levels in VASP, 4 runs (100 atoms): 185 to 511 s each on 16 vCPUs (AMD EPYC, Intel Xeon).", "r²SCAN optical spectrum in VASP, 4 runs (100 atoms): 743 to 900 s each on 16 vCPUs (AMD EPYC).", "r²SCAN response to a field in VASP, with no result: 116 s on 16 vCPUs (Intel Xeon).", "r²SCAN+rVV10 force constants in VASP, with no result: 359 s on 16 vCPUs (AMD EPYC).", "r²SCAN+rVV10 elastic constants in VASP, with no result: 303 s on 16 vCPUs (AMD EPYC)."]}